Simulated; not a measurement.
{"formula": "La2Cu2Al3", "space_group": "C2/m", "property": "relaxed structure and formation energy", "method": {"name": "r²SCAN", "program": "dft", "known_error": "On alloys and other crystals with few anions or none in our tests, it missed measured formation enthalpies by 0.05 eV per atom and volumes by 1.5% on average. Its competing phases and elements may have used any of our builds. Put on one zero, their energies agreed within 0.13 meV per atom in nine of ten, but about one magnetic run in fifty ended in another state."}, "notes": ["A learned potential took the relaxation's first steps, and DFT finished it. No distortion of lower symmetry was looked for, except any that an order of spins or orbitals brings, so the crystal may be unstable against one.", "The hull is built from a list of measured and predicted phases of these elements, in the same method. Most of those were relaxed by a learned potential and then loosely by DFT, which in a few left the potential's cell as it was.", "In our tests the cohesive energies of 22 transition metals missed by 0.4 eV per atom on average, and a compound carries its elements' errors in proportion.", "The states at the Fermi level are averaged over about 0.1 eV.", "A label such as Al1 counts that element's sites, in the structure's order.", "The formation energy is relative to double hcp La, fcc Cu and fcc Al.", "Our list of phases has no other structure of this formula, so none was compared."], "values": {"formation_energy_eV_per_atom": -0.413, "energy_above_hull_meV_per_atom": 33, "cohesive_energy_eV_per_atom": 4.19, "band_gap_eV": 0.0, "states_at_fermi_level_per_eV_per_atom": 0.53, "unenhanced_sommerfeld_coefficient_mJ_per_K2_per_mol_of_atoms": 1.26, "density_g_per_cm3": 5.56, "volume_Å3_per_atom": 20.71, "magnetic_order": "none", "dimensions_of_bonding": 3, "is_polar": false, "nearest_neighbours_Å": {"Cu–Al": 2.45, "La–Cu": 3.11}, "neighbours": {"La": "4 Cu (1 at 3.11, 1 at 3.16 and 2 at 3.29 Å), 3 La (1 at 3.35 and 2 at 3.68 Å) and 8 Al at 3.36 to 3.56 Å", "Cu": "5 Al (1 at 2.45, 2 at 2.52 and 2 at 2.63 Å), 1 Cu at 2.84 Å and 4 La (1 at 3.11, 1 at 3.16 and 2 at 3.29 Å)", "Al1": "4 Cu at 2.52 Å, 2 Al at 2.67 Å and 6 La (4 at 3.49 and 2 at 3.56 Å) [icosahedron]", "Al2": "3 Cu (1 at 2.45 and 2 at 2.63 Å), 3 Al (1 at 2.67 and 2 at 2.75 Å) and 5 La (2 at 3.36, 2 at 3.40 and 1 at 3.46 Å)"}, "lowest_mixture_of_other_formulas": [{"formula": "La2Cu5Al5", "space_group": "Pmmm", "share_of_atoms": 0.571, "formation_energy_eV_per_atom": -0.451, "structure_is_from": "Alexandria"}, {"formula": "LaAl", "space_group": "Cmcm", "share_of_atoms": 0.286, "formation_energy_eV_per_atom": -0.466, "structure_is_from": "the Materials Project"}, {"formula": "LaCuAl", "space_group": "Pnma", "share_of_atoms": 0.143, "formation_energy_eV_per_atom": -0.386, "structure_is_by_analogy": true}], "energy_above_that_mixture_meV_per_atom": 33}, "structure": {"cell": {"a": 11.265, "b": 4.163, "c": 7.383, "beta": 123.11}, "sites": [["La", "4i", 0.3724, 0, 0.2355], ["Cu", "4i", 0.3655, 0, 0.8014], ["Al", "2a", 0, 0, 0], ["Al", "4i", 0.1552, 0, 0.4324]], "relaxed_in": "r²SCAN", "before_relaxation": {"source": "a calculated one from the Alexandria database", "space_group": "C2/m", "cell": {"a": 11.181, "b": 4.177, "c": 7.447, "beta": 122.72}, "sites": [["La", "4i", 0.3731, 0, 0.2346], ["Cu", "4i", 0.3626, 0, 0.8026], ["Al", "2a", 0, 0, 0], ["Al", "4i", 0.1534, 0, 0.4326]]}}, "notes_on_the_results": {"notes": ["The relaxed crystal is itself among the listed phases, one from Alexandria.", "No lower state came from starting with parallel or opposed spins."]}, "run_times": {"relaxation_and_ground_state": ["The learned potential PET-MAD, first guess at the structure, which DFT may not use (7 atoms): 13 s on 4 vCPUs (AMD EPYC).", "r²SCAN single point, 7 runs (7 atoms): from 10 s (240 k-points, light settings) to 26 s (240 k-points, spin-polarised, light settings) on 4 vCPUs (AMD EPYC), summing to 2.0 min.", "r²SCAN single point, 5 runs: from 9 s (7 atoms, 672 k-points) to 24 s (14 atoms, 120 k-points, spin-polarised, light settings) on 16 vCPUs (AMD EPYC), summing to 77 s.", "r²SCAN relaxation (7 atoms, 288 k-points, 5 steps): 9 s on 16 vCPUs (AMD EPYC).", "r²SCAN single point with band energies (7 atoms, 300 k-points, bands at 418 k-points): 13 s on 16 vCPUs (AMD EPYC).", "Together these used 35 vCPU-minutes."]}}